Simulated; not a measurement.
{"formula": "Ba2GaSe4", "space_group": "P2_1/c", "property": "the band gap in LAK, TASK, mTASK or HLE17, semilocal stand-ins for a hybrid", "method": {"name": "a meta-GGA made for gaps, starting from the crystal as relaxed in r²SCAN+rVV10", "program": "VASP 6.6.1", "settings": {"functional": "HLE17"}, "run_in": "HLE17", "in_general": "Each meta-GGA is self-consistent on the ground state's structure and magnetic order, without spin–orbit coupling. Against measured gaps, our mean signed errors for s–p semiconductors and for insulators over 4.5 eV were: TASK +0.1 and −0.5 eV, mTASK +0.4 and +0.5, LAK −0.2 and −2.4, HLE17 −0.3 and −1.7, and r²SCAN −0.6 and −2.5. All were low for oxides with empty d shells, and TASK averaged −0.7 in oxides and fluorides. VASP gives the levels, and our own scripts find the band edges. Any check in GPAW calls Libxc through a wrapper of our own for LAK and HLE17, and makes some of its PAW files afresh.", "caveats": ["HLE17's authors scaled its exchange and correlation empirically, partly to match semiconductors' measured band gaps, and this crystal may have been among those used."]}, "values": {"band_gap_in_HLE17_in_eV": 1.51, "excess_of_the_least_direct_gap_over_the_band_gap_in_HLE17_in_eV": 0}, "structure": {"cell": {"a": 13.229, "b": 6.438, "c": 20.62, "beta": 104.36}, "sites": [["Ba", "4e", 0.0264, 0.2316, 0.1873], ["Ba", "4e", 0.1188, 0.2373, 0.4621], ["Ba", "4e", 0.3534, 0.7437, 0.451], ["Ba", "4e", 0.3929, 0.2353, 0.2839], ["Ga", "4e", 0.1964, 0.6826, 0.6], ["Ga", "4e", 0.3858, 0.1767, 0.5982], ["Se", "4e", 0.0809, 0.7264, 0.1653], ["Se", "4e", 0.1092, 0.7355, 0.4823], ["Se", "4e", 0.1868, 0.049, 0.3255], ["Se", "4e", 0.1879, 0.0795, 0.8248], ["Se", "4e", 0.2289, 0.1893, 0.1261], ["Se", "4e", 0.3727, 0.6953, 0.1161], ["Se", "4e", 0.3844, 0.2461, 0.4852], ["Se", "4e", 0.4571, 0.7354, 0.3214]], "relaxed_in": "r²SCAN+rVV10", "starting_structure": "a calculated one from the Materials Project"}, "notes_on_the_results": {"notes": ["Band gap in HLE17, by VASP, on the structure that r²SCAN+rVV10 gave: 1.51 eV, direct, at the zone-boundary point k = (0, 0.5, 0). Here k is in the reciprocal axes of the conventional cell.", "Band gap in r²SCAN+rVV10 itself, by our DFT code in the ground state: 1.29 eV, direct, at the zone-boundary point k = (0, 0.5, 0)."]}, "run_times": {"this_calculation": ["VASP, HLE17 ground state and band-edge search (56 atoms, 8 k-points): 2.6 h on 60 vCPUs (AMD EPYC)."]}}